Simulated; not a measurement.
{"step": "Al(CH3)* + H* → Al* + CH4*", "face": "RhAl(110)", "about": "Part of a network of reactions for the thermal atomic layer deposition of RhAl on itself. The slab was cut from the crystal at rev-vdW-DF2's lattice (a = 2.990 Å), and is 6.4 Å thick, with its lowest 50% of atoms held and Al and Rh outermost. In rev-vdW-DF2 it had the lowest surface energy of 8 endings of 5 low-index faces that aren't polar, each in its smallest cell, at chemical potentials midway between those of the film's equilibria with its two neighbouring solids. In rev-vdW-DF2's tests of this slab with Cl, CO and an adatom, a finer k-mesh than the energies' moved an energy of adsorption by up to 0.04 eV (2.3%), a wider cell (where the site was the same) by 0.009 eV (0.5%), and more held layers by 0.06 eV (3.7%), where the percentages are of those energies' mean size.", "method": "Plane-wave PAW DFT in our DFT code. rev-vdW-DF2 made the structures and vibrations, from starts that learned potentials proposed, and r²SCAN+rVV10, optB88-vdW and RPBE are single points on those structures. optB88-vdW is close kin to rev-vdW-DF2, so their agreement shows little, and RPBE has no dispersion, so it binds large fragments too weakly. A star marks what is adsorbed. Each fragment is alone in its cell on a clean face, where a film that grows is crowded and rough. Energies are electronic, with no zero-point energy unless they say so. The slab is Al32Rh32, with its lowest 32 atoms held, in a cell of 1.01 nm² by 25 Å, with a dipole correction. Its k-mesh is 2×2 shifted for structures and 3×3 for energies, which are extrapolated from a Gaussian smearing of 0.2 eV. Each energy had a search for lower electronic states. rev-vdW-DF2's also tested for a magnet, and the other methods have spin only where it found one. Wavenumbers are with the slab held still, so by the reduced mass the stretch of a bond to one of its atoms is too low, by up to about half where that atom is much the lighter. Reactants and products are each at their lowest found, and apart, from runs that aren't among those timed here. Atoms count as bonded within 1.22 times the sum of their covalent radii plus 0.1 Å, and hollows of different stacking aren't told apart.", "search": "The learned potential PET-MAD began 18 scans and 40 guesses with the bonds half made, and refined the lowest, which it also tried at 24 other places. Another learned potential climbed from 32 copies of the lowest tops. DFT tried 3 of the lowest paths, and a lower one may exist. Moves between sites and conformers are taken to be faster than the step. One calculator jumped between all these structures, which is the likely cause of any warning on its trajectory's energy.", "known_errors": ["Against 15 barriers of small molecules on Ru, Rh, Ir and NiAl, derived from measurements (three are those of functionals that match molecular beams, one of them RPBE), the mean absolute error was 0.41 eV (46% of the mean size) in rev-vdW-DF2, 0.50 (55%) in r²SCAN+rVV10, 0.35 (39%) in optB88-vdW and 0.16 (18%) in RPBE. On average rev-vdW-DF2 put the 7 from the gas 0.56 eV (77%) too low, the 5 splittings on the surface 0.29 eV (31%) too low and the 3 recombinations 0.28 eV (22%) too high. In rev-vdW-DF2, 29 differences between them of over 0.2 eV (0.87 on average) were 58% off, and 86% had the right sign. So rev-vdW-DF2 missed our pass mark (0.2 eV and 25%, with differences under 50% off and 85% right in sign). RPBE met it. Trends between faces are barely tested. No measured case had a halogen, a precursor or a large ligand, or was on Mo or a silicide.", "In all 26 whole reactions that were checked against tabulated enthalpies (of metal halides, carbonyls and RuO₄), all four methods put the way from the gaseous precursor to the film too far uphill, by a mean 1.6 to 1.9 eV a molecule (47% to 57% of the mean size). Their spread doesn't show this error, and how it's shared among the steps is unknown.", "A random 162 steps were searched again on PET-MAD alone, about three times as hard and from another seed. In rev-vdW-DF2 its top was over 0.1 eV lower (about 14% of a typical barrier) in 24, and that much higher in 11. Only 10 of the lower ones were converged saddles that lead to the products, and those were at most 0.5 eV lower.", "As a test of the program alone, VASP made r²SCAN+rVV10 single points on the same structures for 1099 steps of smaller fragments without spin. Its barriers differed from our DFT code's by a mean 0.004 eV (0.6% of their mean size), and by at most 0.03."], "outcome": "The top is a saddle that was converged on DFT's forces, with a negative curvature along its mode. DFT relaxations from its two sides gave the structures before and after it. Those could stop at 0.05 eV/Å, so either may be a shelf and no true minimum.", "top_above_the_reactants_eV": {"rev-vdW-DF2": 1.88, "r²SCAN+rVV10": 1.96, "optB88-vdW": 1.91, "RPBE": 1.94, "range": "0.08 eV, 4% of their mean size (0.08 eV without RPBE)"}, "reaction_energy_eV": {"rev-vdW-DF2": 0.73, "r²SCAN+rVV10": 0.91, "optB88-vdW": 0.66, "RPBE": 0.71, "range": "0.25 eV, 33% of their mean size (0.25 eV without RPBE)", "signs": "agree"}, "rates": {"about": "By transition-state theory, at kT/h over the highest in free energy of the top and the two sides, with no tunnelling, diffusion or count of equivalent paths. Where two fragments meet, a constant is per site, and is to be multiplied by both coverages. The adsorbate's atoms vibrate harmonically on a rigid slab, with imaginary modes and those under 50 cm⁻¹ raised to that, which understates the entropy of what is loosely bound.", "°C": [200, 300, 400], "forward": {"rev-vdW-DF2_zero_point_change_to_the_top_eV": -0.01, "rev-vdW-DF2_prefactor_over_the_top_at_300_°C_per_s": "3.0e+12", "log10_rate_constant_per_s": {"rev-vdW-DF2": [-7.5, -3.9, -1.5], "r²SCAN+rVV10": [-8.4, -4.7, -2.1], "optB88-vdW": [-7.8, -4.2, -1.7], "RPBE": [-8.1, -4.5, -1.9], "range": [0.9, 0.8, 0.6], "range_without_RPBE": [0.9, 0.8, 0.6]}}, "backward": {"rev-vdW-DF2_zero_point_change_to_the_top_eV": -0.14, "rev-vdW-DF2_prefactor_over_the_top_at_300_°C_per_s": "3.9e+10", "log10_rate_constant_per_s": {"rev-vdW-DF2": [-0.2, 1.6, 3.0], "r²SCAN+rVV10": [0.9, 2.6, 3.7], "optB88-vdW": [-1.2, 0.8, 2.2], "RPBE": [-1.0, 1.0, 2.4], "range": [2.1, 1.8, 1.5], "range_without_RPBE": [2.1, 1.8, 1.5]}}}, "in_rev-vdW-DF2": {"apart": {"Al(CH3)*": "Al to 2 Al and 2 Rh", "H*": "H to 1 Al and 2 Rh", "Al*": "Al to 2 Al and 2 Rh", "CH4*": "no bond to the slab"}, "along_the_path": {"before": {"eV_against_the_top_on_the_structures_mesh": -1.79, "parting_Al1–C2_Å": 1.95, "forming_C2–H6_Å": 3.07, "bonded": "Al to 2 Al and 2 Rh; H to 1 Rh"}, "top": {"eV_against_the_top_on_the_structures_mesh": 0.0, "parting_Al1–C2_Å": 2.15, "forming_C2–H6_Å": 1.44, "bonded": "Al to 2 Al and 2 Rh"}, "after": {"eV_against_the_top_on_the_structures_mesh": -1.11, "parting_Al1–C2_Å": 3.51, "forming_C2–H6_Å": 1.1, "bonded": "Al to 2 Al and 2 Rh"}}, "at_the_top": {"bonds_to_the_slab_Å": {"Al1–Rh(s)": [2.34, 2.46], "Al1–Al(s)": [2.88, 2.88]}, "own_bonds_Å": {"Al1–C2": 2.15, "C2–H3": 1.1, "C2–H4": 1.1, "C2–H5": 1.1, "Al1–H6": 1.77}, "bader_charge_e": 1.06, "bader_charges_e": {"Al1": 1.46, "C2": -0.52, "H3": 0.04, "H4": 0.04, "H5": 0.07, "H6": -0.03}, "work_function_eV": {"clean": 5.05, "with_it": 4.13}, "d_band_centre_of_the_bonded_atoms_when_clean_eV": -1.61, "largest_move_of_a_slab_atom_Å": 0.11, "wavenumbers_cm-1": "1325i 58 123 124 141 203 259 364 470 768 924 1134 1325 1392 1546 2906 2998 3008", "structure_Å": "Al1 0.00 0.00 1.79; C2 -0.79 -1.18 3.40; H3 -1.30 -0.35 3.93; H4 0.17 -1.43 3.87; H5 -1.44 -2.07 3.51; H6 -1.00 -1.45 2.00; Al(s) 1.73 -1.35 -0.07; Al(s) -1.85 1.18 -0.07; Rh(s) 0.80 1.13 -0.09; Rh(s) -0.93 -1.31 -0.08"}}, "run_times": ["a search for a fragment's poses with the learned potential PET-MAD (69 atoms): 145 s on 16 vCPUs (AMD EPYC).", "a search for a step's saddles with the learned potential PET-MAD (70 atoms): 1,325 s on 16 vCPUs (Intel Xeon).", "rev-vdW-DF2 search for a saddle and its ends in our DFT code, with the learned potential PET-MAD choosing the steps, 2 runs (70 atoms): 663 to 819 s each on 16 vCPUs (AMD EPYC, Intel Xeon).", "rev-vdW-DF2 relaxation of a slab in our DFT code (64 atoms): 21 s on 16 vCPUs (AMD EPYC).", "rev-vdW-DF2 single point on a slab in our DFT code, with a search for lower electronic states, 3 runs (64 to 70 atoms): 12 to 158 s each on 16 vCPUs (AMD EPYC).", "r²SCAN+rVV10 single point on a slab in our DFT code, with a search for lower electronic states, 2 runs (64 to 70 atoms): 72 to 121 s each on 16 vCPUs (AMD EPYC).", "optB88-vdW single point on a slab in our DFT code, with a search for lower electronic states, 2 runs (64 to 70 atoms): 21 to 44 s each on 16 vCPUs (AMD EPYC).", "RPBE single point on a slab in our DFT code, with a search for lower electronic states, 2 runs (64 to 70 atoms): 18 to 64 s each on 16 vCPUs (AMD EPYC, Intel Xeon).", "searches for saddles and their ends with a learned potential, and not DFT (70 atoms): 20 s on one shared H100.", "rev-vdW-DF2 force constants of an adsorbate by finite differences in our DFT code (70 atoms): 319 s on 16 vCPUs (AMD EPYC)."]}